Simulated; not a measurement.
{"formula": "Ba2PdSe", "space_group": "Cmcm", "property": "electric field gradients and quadrupole couplings", "method": {"name": "r²SCAN+rVV10", "program": "dft", "known_error": "In our tests on 74 crystals, 83 quadrupole couplings of various elements lay typically 10% from the measured ones, and within 25% four times in five, though small ones can be far off."}, "notes": ["The gradients are for atoms at rest. Vzz is the tensor's principal value of largest size. A coupling is the size of eQVzz/h, for the isotope's tabulated quadrupole moment Q (Stone, IAEA, INDC(NDS)-0833, 2021). A site's number counts its element's sites in the structure's order."], "caution": "Some of these results are doubtful; see the notes after them.", "values": {"sites": {"Ba1": {"Vzz_1e21_V_per_m2": 5.35, "asymmetry": 0.66, "Vzz_axis": "along c", "isotope": "137Ba", "quadrupole_coupling_size_MHz": 30.6, "highest_NQR_line_MHz": 16.3}, "Ba2": {"Vzz_1e21_V_per_m2": 5.25, "asymmetry": 0.49, "Vzz_axis": "along b (towards a neighbouring Se)", "isotope": "137Ba", "quadrupole_coupling_size_MHz": 29.9, "highest_NQR_line_MHz": 15.6}, "Pd": {"Vzz_1e21_V_per_m2": null}, "Se": {"Vzz_1e21_V_per_m2": -1.14, "asymmetry": 0.49}}}, "structure": {"cell": {"a": 4.511, "b": 25.43, "c": 4.677}, "sites": [["Ba", "4c", 0, 0.0613, 0.25], ["Ba", "4c", 0, 0.3179, 0.25], ["Pd", "4c", 0, 0.466, 0.25], ["Se", "4c", 0, 0.1886, 0.25]], "relaxed_in": "r²SCAN+rVV10", "starting_structure": "a calculated one from the Alexandria database"}, "ground_state": {"method": "r²SCAN+rVV10", "program": "dft", "energy_above_hull_meV_per_atom": 54, "magnetic_order": "none"}, "notes_on_the_results": {"notes": ["In 10²¹ V/m², Vzz comes out as +9.03 (asymmetry 0.18) at Pd. That isn't given as a value, since it's what is left of large parts that cancel, on which our codes have disagreed.", "At Se, a coarser mesh of k-points may change the gradient by up to a quarter, or by 0.04 × 10²¹ V/m² where it is small.", "The remaining notes are on the crystal's structure and ground state.", "The ground state's bands, in r²SCAN+rVV10, touch or overlap only slightly, and that functional can close a real gap."]}, "run_times": {"this_property": ["r²SCAN+rVV10 single point with electric field gradients, 2 runs (8 atoms): 18 s (720 k-points) and 29 s (1,620 k-points) on 16 vCPUs (AMD EPYC)."]}}